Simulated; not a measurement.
{"formula": "La2Pt3Ge", "space_group": "Pmm2", "property": "surface energy and work function", "of": {"face": "(0 1 0)", "terminations": ["LaPtGe, with LaPt2 at 2.19 Å beneath it as cut", "LaPt2, with LaPtGe at 2.19 Å beneath it as cut"]}, "method": {"name": "r²SCAN on a slab", "program": "dft", "known_error": "In our r²SCAN tests, work functions were 0.2 eV too low on average and up to 0.7 (37 faces of 16 crystals), and five elements' mean surface energies within 21% of measurement; compounds' are untested."}, "notes": ["The surface stress is rough: in our test on one face of a metal, it went from 0.8 to 1.9 N/m with the mesh and the thickness.", "The cut breaks 19.3 La–Pt (3.11 to 3.32 Å), 6.4 La–Ge (3.30 Å), 3.2 Pt–Ge (2.45 Å) and 3.2 Pt–Pt (2.71 Å) bonds per nm², for the two new faces together.", "The slab's two sides differ, so its energy and stress are their means, and any pair of numbers is in the order of the terminations.", "The slab is bare and stoichiometric. A learned potential (PET-OMat) chose its cut and starting positions, from which r²SCAN relaxed it, with its middle held. A reconstruction may have been missed, and no other thickness was tried.", "The values leave out spin–orbit coupling."], "values": {"mean_surface_energy_J_per_m2": 1.24, "work_function_eV": [3.77, 3.38], "mean_tensile_surface_stress_averaged_over_directions_N_per_m": 1.3, "outer_atoms_move_out_from_slab_middle_A": [{"La": {"least": -0.4, "greatest": -0.14}, "Pt": -0.16, "Ge": 0.21}, {"La": -0.13, "Pt": {"least": -0.17, "greatest": -0.06}}]}, "structure": {"cell": {"a": 3.957, "b": 4.375, "c": 7.856}, "sites": [["La", "1a", 0, 0, 0], ["La", "1b", 0, 0.5, 0.477], ["Pt", "1c", 0.5, 0, 0.3286], ["Pt", "1c", 0.5, 0, 0.6704], ["Pt", "1d", 0.5, 0.5, 0.1248], ["Ge", "1d", 0.5, 0.5, 0.8103]], "relaxed_in": "r²SCAN", "starting_structure": "a calculated one from the Alexandria database", "slab": {"atoms": 48, "thickness_A": 17.5, "surface_cell": {"a": 7.86, "b": 7.91, "gamma": 90.0}}}, "ground_state": {"method": "r²SCAN", "program": "dft", "energy_above_hull_meV_per_atom": 29, "magnetic_order": "none"}, "notes_on_the_results": {"notes": ["Relaxing forms new Ge–Ge bonds of 2.70 Å, and doubles the face's cell."]}, "run_times": {"this_property": ["The learned potential PET-OMat, first guess at the structure, which DFT may not use (6 atoms): 9 s on 4 vCPUs (AMD EPYC).", "The learned potential PET-OMat, screening and relaxations of candidate slabs, 3 runs (at most 112 atoms): from 55 s (1 face) to 2.7 min (12 faces) on 16 vCPUs (Intel Xeon), summing to 5.0 min.", "r²SCAN relaxation in a fixed cell, 2 runs (cell with vacuum): 8 s (30 atoms, 35 k-points, 8 steps) and 13 s (60 atoms, 20 k-points, 7 steps) on one H100 GPU.", "r²SCAN single point, 2 runs (cell with vacuum): 91 s (30 atoms, 70 k-points) and 4.0 min (60 atoms, 35 k-points) on 16 vCPUs (AMD EPYC).", "r²SCAN single point (6 atoms, 1,680 k-points): 2.0 min on 4 vCPUs (Intel Xeon 6975P-C).", "r²SCAN single point (12 atoms, 840 k-points): 6 s on one H100 GPU.", "r²SCAN relaxation in a fixed cell, 3 runs (cell with vacuum): from 22 s (12 atoms, 90 k-points, 4 steps) to 2.9 min (48 atoms, 25 k-points, 8 steps) on 16 vCPUs (AMD EPYC), summing to 3.9 min.", "r²SCAN single point, 5 runs: from 21 s (12 atoms, 735 k-points) to 3.5 min (48 atoms, 49 k-points, cell with vacuum) on 16 vCPUs, summing to 5.6 min.", "Together these used 5.5 vCPU-hours and 27 s of an H100.", "These runs were for 5 cuts of its faces together."]}}